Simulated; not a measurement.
{"formula": "LaRh2IrB", "space_group": "P4/mmm", "property": "orbital make-up of the electronic states", "method": {"name": "r²SCAN, with Löwdin's projections of the states", "program": "our DFT code", "known_error": "In our tests on 61 crystals, our DFT code and VASP agreed within 0.05 eV on a centre and 1 point on a share nine times in ten, but another choice of orbitals often changes a share by 10 to 60% of itself, and typically moves a centre by 0.1 eV, or by 0.3 for an early metal's d and 0.7 for a metal's p."}, "notes": ["Our DFT code projects the states on free atoms' orbitals, made orthogonal by Löwdin's method, and our own script averages over energy, so counts and shares are approximate.", "A shell's centre is the mean energy of the middle 80% of its filled states, over all its element's atoms, and its marks are the means around their 10% and 90% points. Its count includes its share of the bonds, so a formally empty shell has one too.", "Energies are from the Fermi level, and states are counted down to −12 eV, or −17 for La 5d and B 2p. A shell may have gaps between its marks, so its centre is a mean and needn't be a level. Weight in a distant band can pull a mark far out, and the centre too.", "Densities of states are of both spins, and are converged to about 5%, except beside narrow peaks and in dips. Those at the Fermi level are averaged over about 0.1 eV, so beside a steep edge they take in its tail.", "The rest of the states lies in shells that aren't named, such as most elements' outer s, or in no orbital, as between the atoms. Most metals' empty p shells aren't projected on, so their neighbours' counts and shares take in part of that weight.", "The d shell of La is wide enough to take in part of the neighbours' states, so its weight in the filled states and at the Fermi level can be too high.", "The f shell of La is empty in the free atom, so its count is mixed in from other states, and its weight in the filled states and at the Fermi level depends much on the projection.", "These states are calculated without spin–orbit coupling, which would split Ir 5d."], "caution": "The crystal's structure or ground state is in some doubt; see the notes after the results.", "values": {"filled_shells": {"La 5d": {"electrons_per_atom": 2.1, "centre_eV": -2.86, "lower_mark_eV": -5.3, "upper_mark_eV": -1.0}, "La 4f": {"electrons_per_atom": 0.3, "centre_eV": -2.03, "lower_mark_eV": -4.1, "upper_mark_eV": -1.0}, "Rh 4d": {"electrons_per_atom": 8.2, "centre_eV": -2.41, "lower_mark_eV": -4.8, "upper_mark_eV": -0.8}, "Ir 5d": {"electrons_per_atom": 7.9, "centre_eV": -2.67, "lower_mark_eV": -5.2, "upper_mark_eV": -0.9}, "B 2p": {"electrons_per_atom": 2.5, "centre_eV": -4.43, "lower_mark_eV": -6.4, "upper_mark_eV": -1.4}}, "states_at_the_fermi_level_per_eV_per_atom": 0.61, "mean_states_per_eV_per_atom_in_ranges_from_the_fermi_level": {"−1.5 to 0 eV": 0.98, "−0.3 to 0 eV": 0.64, "0 to 0.3 eV": 0.47, "0 to 1.5 eV": 0.29}, "shares_at_the_fermi_level_percent": {"Rh 4d": 64, "Ir 5d": 26, "La 5d": 3, "B 2p": 2, "the rest": 5}, "states_at_the_fermi_level_per_eV_per_atom_of_its_element": {"La 5d": 0.085, "La 4f": 0.01, "Rh 4d": 0.99, "Ir 5d": 0.81, "B 2p": 0.048}}, "structure": {"cell": {"a": 4.299, "c": 4.214}, "sites": [["La", "1a", 0, 0, 0], ["Rh", "2e", 0, 0.5, 0.5], ["Ir", "1c", 0.5, 0.5, 0], ["B", "1d", 0.5, 0.5, 0.5]], "relaxed_in": "r²SCAN", "starting_structure": "a calculated one from the Alexandria database"}, "ground_state": {"method": "r²SCAN", "program": "our DFT code", "energy_above_hull_meV_per_atom": 44, "magnetic_order": "ferromagnetic", "kind_of_order_is_decided_in_this_method": false}, "notes_on_the_results": {"notes": ["Within 1.5 eV of the Fermi level the density of states, per eV and atom and averaged over about 0.1 eV, is highest (2.27) at −1.45 eV. Within 1.5 eV of the Fermi level it is lowest (0.058) at +0.70 eV.", "The remaining notes are on the crystal's structure and ground state.", "The magnetic order is undecided, since the lowest states are too close to rank with confidence. DFT often gives a metal weak moments that the real one lacks, so this one's may not be real.", "The moments vanish in a run with spin–orbit coupling, so the magnetic order that is given may exist only without it."]}, "run_times": {"this_property": ["Our DFT code, r²SCAN single point with density of states (5 atoms, 576 k-points, 3,600-point k-mesh for the density of states, spin-polarised): 21 s on 16 vCPUs (AMD EPYC)."]}}